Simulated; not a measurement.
{"material": "amorphous Lu₂O₃ on monolayer WSe₂", "family": "amorphous insulators on monolayer channels", "design": {"channel": "WSe2", "host": "Lu", "guest": null, "share": 0.2, "nitrogen": 0}, "what": "one periodic stack of amorphous Lu₂O₃ and monolayer WSe₂, with two interfaces", "formula": "Lu48W12H8O76Se24", "method": "A stack is periodic, with one perfect trigonal prismatic sheet of 12 formula units between the two faces of a film of the insulator. The film was melted and quenched alone by the learned potential PET-MAD, with every mass set to 25 u, and four hydrogens on each face, which extra anions balance (two H₂O in an oxide). Restraints kept it within 21 Å, the anions apart, and each hydrogen on an anion near its face. That potential, with D3's dispersion, laid the sheet on the film and set the stack's height. Then r²SCAN+rVV10 relaxed its atoms for up to about eight steps at Γ, and r²SCAN at one other k-point lined up the sheet and the film's middle by the potentials at their atoms. The insulator's edges are medians over 6 cells of the glass alone, which PET-MAD quenched and r²SCAN relaxed. They are from PBE0 with 1/ε∞ of exact exchange, in one snapshot of PET-MAD's zero-point and 300 K vibrations. The sheet is cut from the 2H crystal, as r²SCAN+rVV10 relaxes that. Its edges are the free sheet's in HSE06, each moved as spin–orbit coupling moves r²SCAN's. The code is our DFT code, but for the crystal, the spin–orbit shifts and the glass's ε∞, which are VASP's.", "check_against_measurements": {"summary": "This method failed its check, against 20 barriers for holes by photoemission on MoS₂ and WS₂ of one or more layers. A change of insulator was 1.31 eV off (root mean square), where 0.5 was allowed and predicting no change gives 1.28. The values were 1.0 eV off, and the worst, one each of TiO₂ and ZnO, 2.5 eV. Three changes of channel on silica were 0.95 eV off, against 0.57. Six conduction edges by internal photoemission were from 0.4 eV too low to 1.4 eV too high. These figures are from before hydrogen was tethered to the anions in the melt. The channel's gap, which the barrier for electrons subtracts, is unchecked, as are the density, the permittivity and the bonds.", "properties": {}}, "caveats": ["The barriers rest on the dipoles of the film's faces, which the potential and the assumed amount of hydrogen set, and the standard errors leave that out. The potential feels no long-range field, and nothing keeps a film unpolarised. So a stack's barriers are for the film's middle, between faces whose own can differ by 2 eV. An insulator that is grown on a sheet may meet it quite differently, and its screening of the sheet's gap isn't included.", "A stack has a gap if r²SCAN gives it over 0.3 eV at its one k-point. The others are averaged in, and the mean is unsound if they are the majority.", "By our own rule, a cell is partly crystallised if its cations' strongest Bragg peak is over half a perfect crystal's. Glassy ones have 0.15 to 0.4 of it, and some lie between.", "The hybrid's gaps of these glasses can miss those of real films by about 2 eV either way. Silica's is 9.9 eV against a measured 8.9 (Afanas'ev and Stesmans, 2000).", "The quick quench leaves defects in some films, such as molecules of water, or silicon with under four anions."], "this_stack": {"electron_barrier_ev": 2.096, "hole_barrier_ev": 1.635, "r2scan_gap_at_one_k_point_ev": 2.161}, "mean_of_all_stacks": {"electron_barrier_ev": 2.285, "hole_barrier_ev": 1.447, "percent_with_a_gap": 100.0}, "partly_crystallised": false, "strongest_bragg_peak_of_the_cations": 0.339, "closest_pair_across_without_hydrogen": {"atoms": "Se–O", "angstrom": 2.82}, "hydrogens_on_no_anion": 0, "oxygens_with_two_or_more_hydrogens": 0, "quench_ps": 15.0, "structure_from_learned_potential": {"lattice_angstrom": [[11.424, 0.0, 0.0], [-5.712, 9.894, 0.0], [0.0, 0.0, 24.42]], "sites_fractional": [["W", 0.1883, 0.6945, 0.0686], ["Se", 0.8542, 0.3613, 0.0016], ["Se", 0.8555, 0.363, 0.1391], ["W", 0.3514, 0.0264, 0.0696], ["Se", 0.0202, 0.6935, 0.0011], ["Se", 0.0231, 0.6956, 0.1364], ["W", 0.1868, 0.1947, 0.0693], ["Se", 0.8528, 0.8606, 0.0015], ["Se", 0.8545, 0.8604, 0.1377], ["W", 0.3524, 0.5258, 0.0702], ["Se", 0.0193, 0.1938, 0.0019], ["Se", 0.0203, 0.1942, 0.1378], ["W", 0.5207, 0.8614, 0.0698], ["Se", 0.1873, 0.5265, 0.0011], ["Se", 0.1871, 0.5286, 0.1377], ["W", 0.52, 0.3658, 0.0703], ["Se", 0.1875, 0.0282, 0.0006], ["Se", 0.1854, 0.0276, 0.1368], ["W", 0.6876, 0.6936, 0.0699], ["Se", 0.3533, 0.3612, 0.0011], ["Se", 0.3518, 0.3601, 0.1386], ["W", 0.8532, 0.0275, 0.07], ["Se", 0.5189, 0.6922, 0.0027], ["Se", 0.5211, 0.6944, 0.1377], ["W", 0.6916, 0.1958, 0.0707], ["Se", 0.3553, 0.8624, 0.0008], ["Se", 0.3534, 0.8607, 0.1368], ["W", 0.8542, 0.5277, 0.0699], ["Se", 0.522, 0.1976, 0.0055], ["Se", 0.5223, 0.1973, 0.1359], ["W", 0.0208, 0.8611, 0.0688], ["Se", 0.6876, 0.5279, 0.0016], ["Se", 0.6882, 0.529, 0.1383], ["W", 0.0203, 0.3612, 0.0699], ["Se", 0.6873, 0.0285, 0.002], ["Se", 0.6868, 0.0271, 0.1386], ["Lu", 0.4088, 0.9203, 0.2875], ["Lu", 0.1876, 0.2773, 0.682], ["Lu", 0.1882, 0.6101, 0.6333], ["Lu", 0.4533, 0.8923, 0.7349], ["O", 0.2987, 0.7802, 0.8467], ["Lu", 0.3405, 0.9995, 0.8363], ["O", 0.6509, 0.9379, 0.5603], ["O", 0.8211, 0.182, 0.8014], ["O", 0.8431, 0.9531, 0.76], ["O", 0.9917, 0.8527, 0.5306], ["Lu", 0.0587, 0.013, 0.7602], ["O", 0.9311, 0.6917, 0.3598], ["O", 0.1018, 0.6714, 0.5628], ["Lu", 0.6921, 0.1349, 0.3587], ["Lu", 0.0861, 0.5061, 0.4934], ["Lu", 0.2687, 0.4129, 0.5586], ["O", 0.3166, 0.698, 0.7077], ["O", 0.0656, 0.0408, 0.283], ["O", 0.4926, 0.5551, 0.5721], ["O", 0.3795, 0.3404, 0.5025], ["O", 0.616, 0.9686, 0.3003], ["O", 0.6605, 0.5233, 0.3056], ["O", 0.8105, 0.5147, 0.6309], ["O", 0.7583, 0.1987, 0.6371], ["O", 0.2888, 0.4847, 0.6501], ["O", 0.4865, 0.1067, 0.3327], ["O", 0.2275, 0.1057, 0.7017], ["O", 0.4115, 0.3057, 0.279], ["Lu", 0.9931, 0.8168, 0.4447], ["Lu", 0.9034, 0.6437, 0.5556], ["O", 0.5878, 0.1761, 0.4349], ["O", 0.9347, 0.3513, 0.4301], ["Lu", 0.8899, 0.4729, 0.71], ["Lu", 0.4025, 0.6698, 0.854], ["Lu", 0.6285, 0.5458, 0.6276], ["O", 0.1053, 0.2393, 0.3855], ["Lu", 0.0394, 0.3538, 0.8007], ["O", 0.4355, 0.036, 0.6814], ["Lu", 0.6948, 0.3188, 0.59], ["O", 0.9913, 0.8851, 0.6781], ["O", 0.1971, 0.5719, 0.4114], ["Lu", 0.767, 0.3914, 0.4497], ["O", 0.188, 0.8814, 0.3124], ["O", 0.8035, 0.8374, 0.3183], ["O", 0.101, 0.2156, 0.7636], ["O", 0.5273, 0.1249, 0.5605], ["O", 0.5177, 0.3228, 0.6273], ["O", 0.1861, 0.0586, 0.8306], ["Lu", 0.3763, 0.0153, 0.4163], ["Lu", 0.1969, 0.9012, 0.6769], ["O", 0.8791, 0.6501, 0.2411], ["Lu", 0.4766, 0.7328, 0.5577], ["O", 0.2995, 0.6038, 0.5155], ["O", 0.4498, 0.2126, 0.7997], ["O", 0.9954, 0.0031, 0.4268], ["Lu", 0.7105, 0.6617, 0.3778], ["O", 0.148, 0.3179, 0.8686], ["O", 0.7416, 0.0383, 0.4295], ["O", 0.2865, 0.0654, 0.4886], ["O", 0.8024, 0.2654, 0.5244], ["Lu", 0.4594, 0.2318, 0.7113], ["O", 0.3708, 0.8372, 0.3692], ["Lu", 0.2962, 0.2829, 0.8159], ["O", 0.6116, 0.8311, 0.8858], ["O", 0.3726, 0.3699, 0.7328], ["Lu", 0.9773, 0.8228, 0.2856], ["Lu", 0.2539, 0.8648, 0.5314], ["Lu", 0.9458, 0.0575, 0.3428], ["O", 0.9518, 0.1038, 0.6525], ["O", 0.7425, 0.3492, 0.3534], ["O", 0.3485, 0.0308, 0.2329], ["Lu", 0.6536, 0.2327, 0.8122], ["Lu", 0.7785, 0.8503, 0.6802], ["O", 0.6833, 0.3201, 0.7323], ["Lu", 0.9218, 0.2205, 0.5846], ["Lu", 0.7792, 0.8599, 0.5163], ["O", 0.534, 0.1293, 0.8868], ["O", 0.9286, 0.0671, 0.5352], ["O", 0.0762, 0.6655, 0.6899], ["O", 0.6147, 0.4598, 0.4162], ["O", 0.3658, 0.8141, 0.6017], ["O", 0.0762, 0.4224, 0.5827], ["O", 0.4301, 0.8922, 0.4808], ["Lu", 0.627, 0.0634, 0.4951], ["O", 0.9726, 0.5051, 0.7928], ["O", 0.3285, 0.1716, 0.3815], ["O", 0.9914, 0.356, 0.7076], ["O", 0.2552, 0.8906, 0.7598], ["O", 0.6454, 0.9481, 0.6905], ["Lu", 0.3701, 0.1843, 0.563], ["Lu", 0.8659, 0.5155, 0.3003], ["O", 0.0563, 0.5421, 0.3114], ["Lu", 0.2238, 0.1987, 0.4463], ["Lu", 0.043, 0.0038, 0.597], ["O", 0.5215, 0.7655, 0.7838], ["O", 0.5365, 0.6856, 0.3669], ["O", 0.5514, 0.0253, 0.7986], ["Lu", 0.171, 0.6719, 0.7752], ["O", 0.4436, 0.4928, 0.8489], ["O", 0.7791, 0.7109, 0.4606], ["O", 0.2043, 0.2167, 0.5964], ["Lu", 0.5383, 0.3181, 0.3501], ["Lu", 0.947, 0.1714, 0.456], ["O", 0.769, 0.757, 0.5934], ["O", 0.2245, 0.9822, 0.5954], ["O", 0.1258, 0.3191, 0.4934], ["Lu", 0.5574, 0.007, 0.6224], ["Lu", 0.0565, 0.3884, 0.3608], ["O", 0.695, 0.4615, 0.5302], ["Lu", 0.5692, 0.5266, 0.492], ["Lu", 0.2671, 0.1003, 0.2972], ["Lu", 0.5973, 0.7852, 0.2929], ["O", 0.2488, 0.5304, 0.7941], ["Lu", 0.1521, 0.7123, 0.3671], ["Lu", 0.4131, 0.5796, 0.7272], ["O", 0.6175, 0.6516, 0.6945], ["O", 0.5683, 0.7243, 0.4836], ["O", 0.9403, 0.5811, 0.4753], ["Lu", 0.41, 0.7177, 0.4285], ["Lu", 0.836, 0.147, 0.7111], ["O", 0.4026, 0.7325, 0.2567], ["O", 0.1808, 0.8256, 0.4415], ["O", 0.8899, 0.2025, 0.3266], ["Lu", 0.6934, 0.9525, 0.8142], ["H", 0.4182, 0.1039, 0.2118], ["H", 0.6943, 0.5634, 0.2697], ["H", 0.3312, 0.658, 0.2373], ["H", 0.4431, 0.3677, 0.249], ["H", 0.1103, 0.2649, 0.9012], ["H", 0.5332, 0.5127, 0.8584], ["H", 0.6317, 0.8626, 0.923], ["H", 0.5318, 0.1735, 0.92]]}, "structure_after_r2scan": {"lattice_angstrom": [[11.424, 0.0, 0.0], [-5.712, 9.894, 0.0], [0.0, 0.0, 24.42]], "sites_fractional": [["W", 0.2258, 0.7198, 0.0707], ["Se", 0.8914, 0.3863, 0.0032], ["Se", 0.8926, 0.3875, 0.1409], ["W", 0.39, 0.0519, 0.0712], ["Se", 0.0576, 0.7185, 0.0026], ["Se", 0.0596, 0.7201, 0.1394], ["W", 0.2239, 0.2192, 0.0708], ["Se", 0.8901, 0.8855, 0.003], ["Se", 0.8926, 0.8855, 0.1406], ["W", 0.3898, 0.5511, 0.0723], ["Se", 0.056, 0.2183, 0.0035], ["Se", 0.058, 0.2194, 0.1401], ["W", 0.5582, 0.8864, 0.0718], ["Se", 0.2255, 0.5524, 0.0026], ["Se", 0.2235, 0.5531, 0.1399], ["W", 0.5579, 0.3893, 0.0719], ["Se", 0.2246, 0.0527, 0.002], ["Se", 0.2224, 0.0525, 0.1384], ["W", 0.7262, 0.7186, 0.0723], ["Se", 0.391, 0.3866, 0.0029], ["Se", 0.3894, 0.3848, 0.1403], ["W", 0.8906, 0.0516, 0.0721], ["Se", 0.5574, 0.7165, 0.0052], ["Se", 0.5592, 0.7193, 0.1405], ["W", 0.7275, 0.2202, 0.0723], ["Se", 0.3926, 0.8868, 0.0023], ["Se", 0.3911, 0.886, 0.1391], ["W", 0.891, 0.5527, 0.0719], ["Se", 0.5604, 0.2227, 0.0058], ["Se", 0.559, 0.2212, 0.1389], ["W", 0.0575, 0.8857, 0.0707], ["Se", 0.725, 0.5531, 0.003], ["Se", 0.7248, 0.5523, 0.1407], ["W", 0.0578, 0.3864, 0.0715], ["Se", 0.7253, 0.0534, 0.0035], ["Se", 0.7246, 0.0522, 0.1408], ["Lu", 0.4034, 0.9152, 0.2873], ["Lu", 0.1721, 0.2708, 0.6812], ["Lu", 0.1767, 0.6028, 0.6326], ["Lu", 0.4392, 0.8846, 0.7353], ["O", 0.2815, 0.7694, 0.8466], ["Lu", 0.3227, 0.989, 0.8357], ["O", 0.6409, 0.932, 0.561], ["O", 0.805, 0.1708, 0.8006], ["O", 0.831, 0.9425, 0.7593], ["O", 0.9804, 0.8457, 0.5304], ["Lu", 0.0472, 0.0028, 0.7597], ["O", 0.9261, 0.6874, 0.3585], ["O", 0.0928, 0.6654, 0.5629], ["Lu", 0.6877, 0.1303, 0.3582], ["Lu", 0.0774, 0.4985, 0.4926], ["Lu", 0.2597, 0.4061, 0.5576], ["O", 0.3016, 0.69, 0.7082], ["O", 0.0619, 0.036, 0.2799], ["O", 0.4823, 0.5452, 0.5713], ["O", 0.3706, 0.3332, 0.5018], ["O", 0.6112, 0.9644, 0.2994], ["O", 0.6558, 0.5184, 0.304], ["O", 0.7981, 0.5067, 0.6305], ["O", 0.7491, 0.1962, 0.6377], ["O", 0.2794, 0.4794, 0.6489], ["O", 0.4813, 0.1014, 0.3323], ["O", 0.2143, 0.0979, 0.7012], ["O", 0.4061, 0.3008, 0.2778], ["Lu", 0.988, 0.8167, 0.445], ["Lu", 0.8946, 0.6358, 0.5549], ["O", 0.5805, 0.171, 0.4345], ["O", 0.9254, 0.3428, 0.4286], ["Lu", 0.8755, 0.4568, 0.708], ["Lu", 0.3872, 0.6615, 0.853], ["Lu", 0.6173, 0.5379, 0.6278], ["O", 0.1027, 0.2356, 0.3818], ["Lu", 0.0253, 0.3427, 0.8005], ["O", 0.4221, 0.0277, 0.6819], ["Lu", 0.683, 0.3116, 0.5884], ["O", 0.9786, 0.876, 0.6772], ["O", 0.1895, 0.5655, 0.4108], ["Lu", 0.7595, 0.3849, 0.449], ["O", 0.1845, 0.8762, 0.3093], ["O", 0.7989, 0.8329, 0.317], ["O", 0.0853, 0.2044, 0.7629], ["O", 0.5153, 0.1167, 0.5599], ["O", 0.5056, 0.3143, 0.6268], ["O", 0.1715, 0.0516, 0.8314], ["Lu", 0.3701, 0.0105, 0.416], ["Lu", 0.1823, 0.8909, 0.6761], ["O", 0.8817, 0.6472, 0.2384], ["Lu", 0.468, 0.7242, 0.5592], ["O", 0.2912, 0.5998, 0.5152], ["O", 0.4336, 0.2023, 0.7986], ["O", 0.9907, 0.0013, 0.4247], ["Lu", 0.7063, 0.6567, 0.377], ["O", 0.1315, 0.3044, 0.8688], ["O", 0.7327, 0.0326, 0.4281], ["O", 0.2742, 0.0575, 0.4872], ["O", 0.7922, 0.2583, 0.5239], ["Lu", 0.4441, 0.2221, 0.71], ["O", 0.3633, 0.8316, 0.3686], ["Lu", 0.2832, 0.2754, 0.8145], ["O", 0.5946, 0.8274, 0.8863], ["O", 0.3579, 0.3626, 0.7326], ["Lu", 0.9734, 0.818, 0.2848], ["Lu", 0.2463, 0.8579, 0.5312], ["Lu", 0.9429, 0.0552, 0.3398], ["O", 0.9368, 0.0915, 0.6514], ["O", 0.7366, 0.3447, 0.3525], ["O", 0.3601, 0.0399, 0.2319], ["Lu", 0.6374, 0.2218, 0.8123], ["Lu", 0.7667, 0.8433, 0.6789], ["O", 0.6682, 0.3102, 0.7333], ["Lu", 0.9102, 0.2135, 0.5839], ["Lu", 0.7689, 0.8522, 0.5171], ["O", 0.5101, 0.1262, 0.8892], ["O", 0.9186, 0.0602, 0.5343], ["O", 0.0605, 0.6535, 0.6894], ["O", 0.6074, 0.4548, 0.4148], ["O", 0.356, 0.807, 0.602], ["O", 0.0668, 0.4143, 0.5813], ["O", 0.4221, 0.8878, 0.4796], ["Lu", 0.6193, 0.0568, 0.4945], ["O", 0.9566, 0.4917, 0.7912], ["O", 0.3229, 0.1671, 0.38], ["O", 0.9844, 0.3459, 0.7069], ["O", 0.2349, 0.8804, 0.76], ["O", 0.6328, 0.9426, 0.692], ["Lu", 0.3583, 0.1768, 0.5622], ["Lu", 0.8608, 0.51, 0.2995], ["O", 0.0516, 0.5375, 0.3099], ["Lu", 0.2176, 0.1943, 0.4447], ["Lu", 0.0327, 0.9971, 0.5966], ["O", 0.5073, 0.755, 0.7836], ["O", 0.532, 0.6826, 0.3674], ["O", 0.533, 0.0126, 0.8017], ["Lu", 0.1538, 0.6605, 0.7743], ["O", 0.4253, 0.4811, 0.8528], ["O", 0.7724, 0.7065, 0.4592], ["O", 0.1926, 0.2101, 0.5963], ["Lu", 0.5325, 0.3129, 0.3494], ["Lu", 0.9384, 0.1623, 0.4551], ["O", 0.7563, 0.7495, 0.5935], ["O", 0.2146, 0.9758, 0.5948], ["O", 0.1179, 0.3125, 0.4913], ["Lu", 0.5455, 0.0007, 0.6225], ["Lu", 0.0507, 0.3831, 0.36], ["O", 0.6869, 0.4563, 0.5289], ["Lu", 0.5607, 0.52, 0.4911], ["Lu", 0.2625, 0.0954, 0.2964], ["Lu", 0.5928, 0.7809, 0.2934], ["O", 0.2339, 0.5201, 0.7942], ["Lu", 0.1446, 0.7066, 0.3669], ["Lu", 0.3995, 0.5715, 0.7257], ["O", 0.6027, 0.6459, 0.6933], ["O", 0.56, 0.7187, 0.4844], ["O", 0.9317, 0.5724, 0.4753], ["Lu", 0.4022, 0.7122, 0.4292], ["Lu", 0.8255, 0.1374, 0.7105], ["O", 0.4001, 0.7282, 0.2543], ["O", 0.1716, 0.8173, 0.4414], ["O", 0.8838, 0.1982, 0.3244], ["Lu", 0.6794, 0.9416, 0.8128], ["H", 0.4389, 0.122, 0.22], ["H", 0.6833, 0.5574, 0.2676], ["H", 0.3167, 0.6457, 0.2477], ["H", 0.4359, 0.3691, 0.2501], ["H", 0.0858, 0.2316, 0.8945], ["H", 0.5168, 0.5036, 0.8605], ["H", 0.6076, 0.8683, 0.9218], ["H", 0.4983, 0.1829, 0.915]]}, "definitions": "The barrier for holes is the channel's valence edge less the insulator's, and that for electrons is the insulator's conduction edge less the channel's. By our own rule, the glass's valence edge passes over one filled level for every 20 anions, which in oxides usually puts it 0.2 to 0.7 eV under the highest, and with nitrogen can put it further. Its conduction edge passes over up to as many empty levels that are spread over fewer than ten atoms.", "run_times": ["r²SCAN and HSE06 on the channel in our DFT code, 2 runs (3 to 12 atoms): 24 to 45 s each on 16 vCPUs (AMD EPYC, Intel Xeon).", "melt, quench and vibrations of the glass with PET-MAD, 6 runs (100 atoms): 776 to 1,995 s each on 4 vCPUs (AMD EPYC, Intel Xeon).", "r²SCAN relaxation of the glass in our DFT code, 6 runs (100 atoms): 135 to 831 s each on 16 vCPUs (AMD EPYC).", "levels of the glass in our DFT code, once with HSE06 and twice with dielectric-dependent PBE0, 6 runs (100 atoms): 531 to 915 s each on 16 vCPUs (AMD EPYC, Intel Xeon).", "melt and quench of the film with PET-MAD, 16 runs (132 atoms): 751 to 2,851 s each on 4 vCPUs (AMD EPYC, Intel Xeon).", "relaxation of the sheet on the film with PET-MAD and D3, 16 runs (168 atoms): 379 to 707 s each on 4 vCPUs (AMD EPYC).", "r²SCAN+rVV10 relaxation of the stack in our DFT code, 16 runs (168 atoms): 121 to 255 s each on 16 vCPUs (AMD EPYC, Intel Xeon)."]}